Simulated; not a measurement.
{"series": "Substitutes for Se, and its vacancy, at the 30° Shockley partial (Zn core) in ZnSe", "what_changes": "the defect", "about": "These values are gathered from the members' own records, and the series may have further members that aren't given here. A pair of members is compared in the methods that have both. The methods disagree on it if two put it in opposite orders, each by more than any stated margin, and it's otherwise too close to tell if one is within that margin. Signs are counted likewise. A percentage is null where the mean size is within the margin. Agreement between methods doesn't show that they're right.", "quantities": [{"quantity": "the binding energy at the best place found, with the Fermi level at mid-gap unless a note says otherwise, in eV (positive for attraction)", "methods_and_checks": ["Plane-wave PAW DFT, on periodic arrays of dislocations 1 to 4 nm apart. r²SCAN relaxed the structures, and the other methods are single points. This kind of calculation missed its small check against measurements. In Si, r²SCAN binds neutral O 44% and neutral B 90% more strongly than measured, and neutral Au 53% more weakly, though measurements average over sites. A weaker check of sites, mostly against images of nitride alloys, passed with 9 of 10: in eight cases in GaN, AlN and diamond (four from one experiment) r²SCAN puts the solute on the observed side of the core, as its size alone would, and in GaN it picks the dislocation that gathers more Al, but not the one that gathers more Mg. Binding energies in other hosts, and the charge levels, are unchecked."], "members": [{"member": "vacancy", "note": "Its charge is 0 at the core and +2 in the perfect crystal.", "r²SCAN": 0.64, "HSE06": 0.45, "dielectric-dependent r²SCAN hybrid": 0.44}, {"member": "N", "note": "Its charge is −1 at the core and −1 in the perfect crystal. Its record lists doubts."}, {"member": "F", "note": "Its charge is +1 at the core and +1 in the perfect crystal. Its record lists doubts.", "r²SCAN": -0.03, "HSE06": -0.07, "dielectric-dependent r²SCAN hybrid": -0.05}, {"member": "P", "note": "Its charge is −1 at the core and −1 in the perfect crystal. Its record lists doubts."}, {"member": "S", "r²SCAN": 0.07, "HSE06": 0.07, "dielectric-dependent r²SCAN hybrid": 0.07}, {"member": "Cl", "note": "Its charge is +1 at the core and +1 in the perfect crystal. Its record lists doubts."}, {"member": "As", "note": "Its charge is −1 at the core and −1 in the perfect crystal. Its record lists doubts."}, {"member": "Sb", "note": "Its charge is −1 at the core and −1 in the perfect crystal. Its record lists doubts."}, {"member": "Te", "r²SCAN": 0.14, "HSE06": 0.14, "dielectric-dependent r²SCAN hybrid": 0.14}]}]}